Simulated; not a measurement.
{"formula": "Zr3Cu2AuAl3", "space_group": "P-62m", "property": "Bader charges", "method": {"name": "r²SCAN, with Bader's analysis of the density", "program": "our DFT code", "known_error": "In our tests on over 100 crystals, our DFT code's and VASP's mean charges of an element differed by 0.01 e in the median, and by about 0.3 e at most, in perchlorates, where our DFT code's match a calculation with all the electrons."}, "notes": ["A Bader charge is not an oxidation state: in a salt it's usually smaller, and in an alloy it also counts how the atoms share the space.", "Our own script averages the atoms' charges, and gives any maximum of the density on a bond between two like atoms of a non-metal or metalloid to those atoms.", "Electrons between the atoms, as in an electride, count as an atom's unless the density has a maximum there.", "The values leave out spin–orbit coupling."], "structure": {"cell": {"a": 6.627, "c": 4.074}, "sites": [["Zr", "3f", 0.4267, 0, 0], ["Cu", "2d", "1/3", "2/3", 0.5], ["Au", "1a", 0, 0, 0], ["Al", "3g", 0.7449, 0, 0.5]], "relaxed_in": "r²SCAN", "starting_structure": "a calculated one from the Open Quantum Materials Database"}, "values": {"mean_charges_e": {"Zr": 1.47, "Cu": -2.17, "Au": -3.29, "Al": 1.08}, "mean_basin_volumes_Å3": {"Zr": 15.3, "Cu": 22.5, "Au": 31.4, "Al": 10.8}}, "ground_state": {"method": "r²SCAN", "program": "our DFT code", "energy_above_hull_meV_per_atom": 11, "magnetic_order": "none"}, "run_times": {"this_property": ["Our DFT code, r²SCAN single point with Bader charges (9 atoms, 768 k-points): 32 s on 4 vCPUs (AMD EPYC)."]}}